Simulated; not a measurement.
{"formula": "Tl3HoAs2O6", "space_group": "P-3m1", "property": "electric field gradients and quadrupole couplings", "method": {"name": "r²SCAN", "program": "our DFT code", "known_error": "In our tests on 74 crystals, 83 quadrupole couplings of various elements lay typically 10% from the measured ones, and within 25% four times in five, though small ones can be far off."}, "notes": ["The gradients are for atoms at rest. Vzz is the tensor's principal value of largest size. A coupling is the size of eQVzz/h, for the isotope's tabulated quadrupole moment Q (Stone, IAEA, INDC(NDS)-0833, 2021). A site's number counts its element's sites in the structure's order.", "Spin–orbit coupling is left out, which can move the gradients at and beside Tl. In our tests it moved some heavy elements' by next to nothing, and Bi's in Bi₂Se₃ by over half.", "We haven't compared a gradient at Tl1 and Tl2 with measurement, so the known error doesn't cover it.", "Any hyperfine field from the 4f moments of Ho is left out.", "The remaining notes are on the crystal's structure and ground state.", "Ho is calculated as trivalent, with its 4f electrons held in the core, so their moment and levels are left out. Its PAW file is pslibrary's, regenerated with an added f projector that was set by agreement with VASP.", "The gap in r²SCAN is usually too narrow, but the 4f levels that are left out, above all Pr's and Tb's, can really lie inside a wide gap, and make the real one narrower still.", "With spin–orbit coupling a gap in r²SCAN is usually too narrow, so it needn't be nearer the real one than the gap without.", "The ground state's values with spin–orbit coupling are our DFT code's without it, plus the changes that VASP finds in r²SCAN, since our DFT code can't add it with our PAW files that hold 4f electrons in the core."], "caution": "The crystal's structure or ground state is in some doubt; see the notes after the results.", "structure": {"cell": {"a": 5.913, "c": 7.261}, "sites": [["Tl", "1a", 0, 0, 0], ["Tl", "2d", "1/3", "2/3", 0.3214], ["Ho", "1b", 0, 0, 0.5], ["As", "2d", "1/3", "2/3", 0.7876], ["O", "6i", 0.1803, 0.8197, 0.6753]], "relaxed_in": "r²SCAN", "starting_structure": "a calculated one from the Alexandria database"}, "values": {"sites": {"Tl1": {"Vzz_1e21_V_per_m2": -13.8, "asymmetry": 0.0}, "Tl2": {"Vzz_1e21_V_per_m2": 4.92, "asymmetry": 0.0}, "Ho": {"Vzz_1e21_V_per_m2": null}, "As": {"Vzz_1e21_V_per_m2": -24.4, "asymmetry": 0.0, "Vzz_axis": "along c", "isotope": "75As", "quadrupole_coupling_size_MHz": 184, "highest_NQR_line_MHz": 91.9}, "O": {"Vzz_1e21_V_per_m2": 8.64, "asymmetry": 0.05, "isotope": "17O", "quadrupole_coupling_size_MHz": 5.35, "highest_NQR_line_MHz": 1.6}}}, "ground_state": {"method": "r²SCAN", "program": "our DFT code", "energy_above_hull_meV_per_atom": 14, "magnetic_order_without_4f_moments": "none"}, "notes_on_the_results": {"notes": ["In 10²¹ V/m², Vzz comes out as +4.83 (asymmetry 0.00) at Ho. That isn't given as a value, since the 4f electrons are frozen as a round shell, which leaves out their own gradient.", "By Löwdin's projections, As's p orbital along the axis of Vzz holds 1.05 electrons, and the two across it 0.61 each on average. These counts move charge from anions to cations, so they compare only between sites with like neighbours, and to about 0.03 electron. In our tests such counts followed large changes of a gradient, but not always those of about 10%.", "The remaining notes are on the crystal's structure and ground state.", "The ground state's band edges weren't searched for again with spin–orbit coupling, so its gap with that may be too wide."]}, "run_times": {"this_property": ["Our DFT code, r²SCAN single point with electric field gradients (12 atoms, 240 k-points): 23 s on 4 vCPUs (Intel Xeon).", "Our DFT code, r²SCAN single point (12 atoms, 240 k-points): 20 s on 4 vCPUs (Intel Xeon).", "Together these used 2.9 vCPU-minutes."]}}